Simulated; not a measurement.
{"reaction": "COF2 → CF2 + O", "what": "Loss of O from carbonyl fluoride as an atom, in the gas", "about": "Each species is calculated as one uncharged molecule in vacuum, in its lowest form found, whatever its form in a real solid, liquid or vapour. Molecules are chosen to fill series, and some have never been made.", "method": {"program": "The DFT code, in Gaussian basis sets, with all electrons and scalar relativity (X2C).", "structures": "Shapes, conformers and spins were searched with the learned potential OrbMol-v2. The lowest few of each spin were then relaxed in PBE0-D3(BJ), which also gave the harmonic vibrations. That used x2c-TZVPPall on C and H, and the energies' basis on other atoms.", "energies": "Single points on those structures, each with a search for lower electronic states, in x2c-TZVPPall (quadruple zeta from K on) with added diffuse functions, and with no counterpoise correction. Open shells are unrestricted, and so is a singlet where that lowers it. Each species has the spin that is lowest in ωB97M-V, which is the main method. ωB97M(2) is a double hybrid.", "CCSD(T)": "On restricted Hartree–Fock orbitals, in x2c-TZVPPall, plus MP2's change on going to x2c-QZVPPall with added diffuse functions. Hf to Hg instead have cc-pwCVTZ-PP and cc-pwCVQZ-PP, with core potentials. The valence is correlated, with any shells just under it, and the rest is frozen. It isn't extrapolated to a complete basis.", "thermal_terms": "An ideal gas at 1 bar, of rigid rotors with PBE0-D3(BJ)'s unscaled harmonic vibrations. The entropy of modes under about 100 cm⁻¹ is damped by Grimme's formula. Only one conformer counts, so entropies and free energies of floppy molecules are rough. All the methods share these terms, and the spin–orbit shift.", "charges_and_bond_orders": "Intrinsic charges and spin populations come from the DFT code's own form of intrinsic atomic orbitals, and bond orders are Wiberg–Mayer indices in similar orbitals.", "spin_orbit_coupling": "Only degenerate radicals' first-order lowering is counted, from their PBE0 orbitals, or for a free atom from the DFT code's built-in PBE atom."}, "check_against_measurements": "This reaction counts as unchecked, as the check had too few cases like it. On 36 measured main-group bond enthalpies (nearly all to H, halogens or alkyls, and none of them to Ga or In), ωB97M-V is off by a mean of 10 kJ/mol (3.1%), and passes the marks that were set beforehand.", "check_of_the_search": "Of 139 random reactions that were searched again, with 2.5 times the effort and other random starts, 0 of 263 species and 2 of 32 saddles came out over 4 kJ/mol lower. The largest fall in a barrier was 41 kJ/mol (13%). The reaction enthalpies moved by a mean of 0.1 kJ/mol (0.04%). That leaves out 1 whose repeat hadn't ended.", "products_less_reactants": {"enthalpy_at_298_K_kJ_per_mol": {"ωB97M-V": 656.6, "PBE0-D3(BJ)": 672.5, "r²SCAN-D4": 680.1, "ωB97M(2)": 658.9, "CCSD(T)": 648.9}, "agreement": "The 5 values agree on its sign. They span 31 kJ/mol, or 5% of ωB97M-V's.", "its_parts_kJ_per_mol": {"ωB97M-V electronic energy": 670.6, "spin–orbit shift": -0.9, "PBE0-D3(BJ) zero-point energy": -19.0, "heating to 298 K": 6.0}, "PBE0-D3(BJ)_entropy_at_298_K_J_per_mol_K": 143, "ωB97M-V_Gibbs_energy_at_1_bar_kJ_per_mol": {"298 K": 614, "500 K": 584, "700 K": 555}, "D3(BJ)_dispersion's_part_of_PBE0's_value_kJ_per_mol": 1.5}, "the_broken_bond_in_PBE0-D3(BJ)": {"ligand": "O", "distances_Å": {"C–O": 1.169}, "bond_order": 1.9, "relaxed_force_constant_N_per_m": 1536, "ligand's_intrinsic_charge_e": -0.42, "ligand's_Bader_charge_e": -1.17, "electronic_energy_to_part_the_unrelaxed_fragments_kJ_per_mol": 689, "their_relaxation_afterwards_kJ_per_mol": {"the rest": -3, "the ligand": 0}}, "ceilings_on_the_rate": {"method": "A rough ceiling, as no path was searched: the equilibrium constant, times the rate at which the two products would rejoin if every collision of hard spheres 5 Å across did so, and at most kT/h. A barrier to rejoining, a change of spin or the need to line up makes the real rate lower, perhaps by powers of ten. It's the forward rate alone, in the high-pressure limit, so a small molecule at a reactor's pressure can be far slower, and a surface far faster. The rates aren't checked against measurements, and an error of 10 kJ/mol changes one 8-fold at 300 °C. The methods share their entropies, whose error can be tenfold too, and isn't in the spread.", "200 °C": {"log10_of_the_rate_per_s": {"ωB97M-V": -54.9, "PBE0-D3(BJ)": -56.7, "r²SCAN-D4": -57.5, "ωB97M(2)": -55.2, "CCSD(T)": -54.1}, "spread_across_methods_in_powers_of_ten": 3.4, "in_ωB97M-V": {"set_by": "the products' parting", "ΔH_kJ_per_mol": 658, "log10_of_the_prefactor_of_exp(−ΔH/RT)_per_s": 17.8}}, "300 °C": {"log10_of_the_rate_per_s": {"ωB97M-V": -42.3, "PBE0-D3(BJ)": -43.7, "r²SCAN-D4": -44.4, "ωB97M(2)": -42.5, "CCSD(T)": -41.6}, "spread_across_methods_in_powers_of_ten": 2.8, "in_ωB97M-V": {"set_by": "the products' parting", "ΔH_kJ_per_mol": 659, "log10_of_the_prefactor_of_exp(−ΔH/RT)_per_s": 17.8}}, "400 °C": {"log10_of_the_rate_per_s": {"ωB97M-V": -33.4, "PBE0-D3(BJ)": -34.6, "r²SCAN-D4": -35.2, "ωB97M(2)": -33.6, "CCSD(T)": -32.8}, "spread_across_methods_in_powers_of_ten": 2.4, "in_ωB97M-V": {"set_by": "the products' parting", "ΔH_kJ_per_mol": 660, "log10_of_the_prefactor_of_exp(−ΔH/RT)_per_s": 17.8}}}, "species": [{"species": "COF2", "name": "carbonyl fluoride", "formula": "CF2O", "spin": "singlet", "starts_relaxed": {"by the learned potential": 16, "by DFT, until clearly higher": 3}, "in_PBE0-D3(BJ)": {"bonds_to_the_centre": [{"ligand": "O", "count": 1, "distances_Å": {"C–O": 1.169}, "bond_order": 1.9, "relaxed_force_constant_N_per_m": 1536, "ligand's_intrinsic_charge_e": -0.42}, {"ligand": "F", "count": 2, "distances_Å": {"C–F": 1.309}, "bond_order": 0.93, "relaxed_force_constant_N_per_m": 638, "ligand's_intrinsic_charge_e": -0.26}], "angles_degrees": {"F–C–F": [108], "F–C–O": [126]}, "centre's_charge_e": {"intrinsic": 0.94, "Bader": 2.45}, "dipole_moment_D": 1.1, "highest_filled_level_eV": -10.4, "orbital_gap_eV": 9.94, "zero_point_energy_kJ_per_mol": 37.5, "entropy_at_298_K_J_per_mol_K": 259, "strongest_harmonic_infrared_bands_[cm⁻¹,km/mol]": [[625, 7], [792, 35], [993, 58], [1270, 424], [1996, 484]], "atoms_Å": "C 0.000 0.000 0.000; O -1.055 -0.502 0.031; F 0.887 -0.011 0.963; F 0.505 0.673 -1.003"}}, {"species": "CF2", "name": "difluorocarbene", "formula": "CF2", "spin": "singlet", "spins_tried": ["singlet", "triplet"], "starts_relaxed": {"by the learned potential": 14, "by DFT, until clearly higher": 6}, "in_PBE0-D3(BJ)": {"bonds_to_the_centre": [{"ligand": "F", "count": 2, "distances_Å": {"C–F": 1.296}, "bond_order": 1.15, "relaxed_force_constant_N_per_m": 601, "ligand's_intrinsic_charge_e": -0.21}], "angles_degrees": {"F–C–F": [105]}, "centre's_charge_e": {"intrinsic": 0.42, "Bader": 1.36}, "dipole_moment_D": 0.65, "highest_filled_level_eV": -8.83, "orbital_gap_eV": 6.51, "zero_point_energy_kJ_per_mol": 18.4, "entropy_at_298_K_J_per_mol_K": 241, "strongest_harmonic_infrared_bands_[cm⁻¹,km/mol]": [[680, 3], [1149, 380], [1254, 114]], "atoms_Å": "C 0.000 0.000 0.000; F -1.218 -0.413 0.160; F 0.526 -0.841 -0.835"}}, {"species": "O", "name": "oxygen atom", "formula": "O", "smiles": "[O]", "spin": "triplet", "⟨S²⟩_in_ωB97M-V": 2.004}], "run_times": ["search over shapes, conformers and spins, with the learned potential OrbMol-v2, 2 runs (3 to 4 atoms): 15 to 19 s each on 4 vCPUs (AMD EPYC).", "PBE0-D3(BJ) relaxations and vibrations, in the DFT code, 3 runs (1 to 4 atoms): 5 to 36 s each on 4 vCPUs (AMD EPYC, Intel Xeon).", "single points in four functionals, with PBE0's charges and bond orders, in the DFT code, 3 runs (1 to 4 atoms): 4 to 26 s each on 4 vCPUs (AMD EPYC).", "CCSD(T) in a triple-zeta basis, and MP2 in a quadruple-zeta one, in the DFT code, 3 runs (1 to 4 atoms): 4 to 15 s each on 4 vCPUs (AMD EPYC).", "PBE0-D3(BJ) single points of the two unrelaxed fragments, in the DFT code (3 atoms): 7 s on 4 vCPUs (AMD EPYC)."]}